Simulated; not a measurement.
{"formula": "CaCuSb", "space_group": "P6_3/mmc", "property": "surface energy and work function", "of": {"face": "(1 0 -1 2)", "termination": "CuSb, with 2 Ca at 0.47 Å beneath it as cut"}, "method": {"name": "r²SCAN on a slab", "program": "dft", "known_error": "In our r²SCAN tests, work functions were 0.2 eV too low on average and up to 0.7 (37 faces of 16 crystals), and five elements' mean surface energies within 21% of measurement; compounds' are untested."}, "notes": ["The surface stress is rough: in our test on one face of a metal, it went from 0.8 to 1.9 N/m with the mesh and the thickness.", "The cut breaks 12.0 Ca–Cu (3.29 Å), 12.0 Ca–Sb (3.29 Å) and 4.0 Cu–Sb (2.56 Å) bonds per nm², for the two new faces together.", "The slab is bare and stoichiometric. A learned potential (PET-OMat) chose its cut and starting positions, from which r²SCAN relaxed it. A reconstruction may have been missed, and no other thickness was tried.", "The values leave out spin–orbit coupling."], "caution": "Some of these results are doubtful; see the notes after them.", "values": {"surface_energy_J_per_m2": 0.79, "work_function_eV": 3.46, "tensile_surface_stress_averaged_over_directions_N_per_m": 0.9, "outer_atoms_move_out_from_slab_middle_A": {"Cu": -0.98, "Sb": 0.06}}, "structure": {"cell": {"a": 4.432, "c": 8.241}, "sites": [["Ca", "2a", 0, 0, 0], ["Cu", "2c", "1/3", "2/3", 0.25], ["Sb", "2d", "1/3", "2/3", 0.75]], "relaxed_in": "r²SCAN", "starting_structure": "a measured one from the Crystallography Open Database", "slab": {"atoms": 30, "thickness_A": 14.0, "surface_cell": {"a": 4.43, "b": 11.26, "gamma": 90.0}}}, "ground_state": {"method": "r²SCAN", "program": "dft", "energy_above_hull_meV_per_atom": 0, "magnetic_order": "none"}, "notes_on_the_results": {"notes": ["Relaxing forms new Cu–Sb bonds of 2.84 Å in place of severed ones.", "It moves Cu atoms by up to 1.1 Å, so the values are of a face that has rearranged, and may no longer end as it was cut.", "The remaining notes are on the crystal's structure and ground state.", "The ground state's bands, in r²SCAN, touch or overlap only slightly, and that functional can close a real gap.", "Spin–orbit coupling takes the ground state's density of states at the Fermi level from 0.02 to 0.06 per eV per atom."]}, "run_times": {"this_property": ["The learned potential PET-OMat, first guess at the structure, which DFT may not use (6 atoms): 11 s on 4 vCPUs (AMD EPYC).", "The learned potential PET-OMat, screening and relaxations of candidate slabs, 3 runs (at most 112 atoms): from 26 s (1 face) to 4.0 min (13 faces) on 16 vCPUs, summing to 5.0 min.", "r²SCAN relaxation in a fixed cell, 3 runs (cell with vacuum): from 32 s (24 atoms, 45 k-points, 4 steps) to 52 s (30 atoms, 36 k-points, 5 steps) on 16 vCPUs (AMD EPYC), summing to 2.0 min.", "r²SCAN single point, 4 runs: from 30 s (12 atoms, 832 k-points) to 42 s (30 atoms, 65 k-points, cell with vacuum) on 16 vCPUs (AMD EPYC), summing to 2.4 min.", "r²SCAN single point, 2 runs (6 atoms): 45 s (1,547 k-points) and 1.7 min (1,560 k-points) on 4 vCPUs (AMD EPYC).", "r²SCAN single point with band energies (24 atoms, 91 k-points, bands at 26 k-points, cell with vacuum): 55 s on 16 vCPUs (AMD EPYC).", "Together these used 2.9 vCPU-hours.", "These runs were for 3 cuts of its faces together."]}}